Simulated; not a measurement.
{"formula": "AgBiPdF6", "space_group": "P4_2nm", "property": "band gap", "method": {"name": "HSE06, without phonons or spin–orbit coupling", "program": "dft", "known_error": "In our one test on a magnet of a 4d or 5d metal HSE06's gap was about 2 eV wider than the measured one, and in 44 magnetic insulators of 3d metals it missed by 0.7 eV on average."}, "notes": ["Whether the gap is direct is judged in the zone of the magnetic cell, which is twice as large as the crystal's primitive cell and folds its bands.", "Excitations within a partly filled d shell can absorb light far below this gap.", "Spin–orbit coupling, which is left out, may change this gap.", "The remaining notes are on the crystal's structure and ground state.", "r²SCAN can choose the wrong magnetic order, or give one to a crystal that really has none."], "caution": "The crystal's structure or ground state is in some doubt; see the notes after the results.", "values": {"band_gap_eV": 3.06, "gap_type": "indirect, but nearly direct", "least_direct_gap_eV": 3.08, "band_gap_with_spin_orbit_eV": null}, "structure": {"cell": {"a": 5.253, "c": 10.773}, "sites": [["Ag", "2a", 0, 0, 0], ["Bi", "2a", 0, 0, 0.332], ["Pd", "2a", 0, 0, 0.666], ["F", "4c", 0.1822, 0.1822, 0.5055], ["F", "4c", 0.1962, 0.1962, 0.817], ["F", "4c", 0.207, 0.207, 0.1793]], "relaxed_in": "r²SCAN", "starting_structure": "a calculated one from the Alexandria database"}, "ground_state": {"method": "r²SCAN", "program": "dft", "energy_above_hull_meV_per_atom": 78, "band_gap_eV": 1.5, "band_gap_with_spin_orbit_eV": 1.38, "magnetic_order": "antiferromagnetic"}, "notes_on_the_results": {"notes": ["HSE06 with spin–orbit coupling isn't set up here for magnets. The change that the coupling makes in r²SCAN would leave a gap of 2.93 eV, but what it does to this partly filled shell there needn't hold in HSE06.", "The remaining notes are on the crystal's structure and ground state.", "The ground state's band edges weren't searched for again with spin–orbit coupling, so its gap with that may be too wide."]}, "run_times": {"this_property": ["HSE06 single point with band energies (36 atoms, 16 k-points, bands at 4 k-points, spin-polarised): 85 s on 32 vCPUs (AMD EPYC)."]}}